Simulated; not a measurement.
{"formula": "YCu2O4", "space_group": "I4_1/a", "property": "Bader charges", "method": {"name": "r²SCAN, with Bader's analysis of the density", "program": "our DFT code", "known_error": "In our tests on over 100 crystals, our DFT code's and VASP's mean charges of an element differed by 0.01 e in the median, and by about 0.3 e at most, in perchlorates, where our DFT code's match a calculation with all the electrons."}, "notes": ["Sites are numbered by element in the order of the structure's list, and are given only where an element's atoms differ by 0.05 e or more.", "A range is over the atoms of one site, which the magnetic order or its distortion makes unlike.", "A Bader charge is not an oxidation state: in a salt it's usually smaller, and in an alloy it also counts how the atoms share the space.", "Our own script averages the atoms' charges, and gives any maximum of the density on a bond between two like atoms of a non-metal or metalloid to those atoms.", "The remaining notes are on the crystal's structure and ground state.", "r²SCAN can choose the wrong magnetic order, or give one to a crystal that really has none."], "caution": "The crystal's structure or ground state is in some doubt; see the notes after the results.", "structure": {"origin_choice": 2, "cell": {"a": 5.637, "c": 9.561}, "sites": [["Y", "4a", 0, 0.25, 0.125], ["Cu", "8d", 0, 0, 0.5], ["O", "16f", 0.1465, 0.0405, 0.3232]], "relaxed_in": "r²SCAN", "starting_structure": "a calculated one from the Alexandria database"}, "values": {"mean_charges_e": {"Y": 2.27, "Cu": 1.18, "O": -1.16}, "charges_of_unlike_sites_e": {"Cu": {"from": 1.15, "to": 1.22}}, "mean_basin_volumes_Å3": {"Y": 11.8, "Cu": 9.2, "O": 11.4}}, "ground_state": {"method": "r²SCAN", "program": "our DFT code", "energy_above_hull_meV_per_atom": 0, "magnetic_order": "antiferromagnetic"}, "notes_on_the_results": {"notes": ["The remaining notes are on the crystal's structure and ground state.", "In its magnetic order, a distortion strains the crystal by up to 1.8% and shifts atoms by up to 0.05 Å, which is averaged out in the structure that is given.", "Without a U, the gap in r²SCAN of a compound with moments on an open d shell can be several times too narrow."]}, "run_times": {"this_property": ["Our DFT code, r²SCAN single point with Bader charges (14 atoms, 245 k-points, spin-polarised): 36 s on 16 vCPUs (AMD EPYC)."]}}